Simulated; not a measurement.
{"formula": "CrMnPt2", "space_group": "Pmmm", "property": "electric field gradients and quadrupole couplings", "method": {"name": "r²SCAN", "program": "dft", "known_error": "These runs use the DFT code's usual PAW data, as the ground state did."}, "notes": ["The gradients are for atoms at rest. Vzz is the tensor's principal value of largest size. A coupling is the size of eQVzz/h, for the isotope's tabulated quadrupole moment Q (Stone, IAEA, INDC(NDS)-0833, 2021).", "Spin–orbit coupling is left out, which can move the gradients at and beside Pt. In our tests it moved some heavy elements' by next to nothing, and Bi's in Bi₂Se₃ by over half.", "We haven't compared a gradient at Pt with measurement, so the known error doesn't cover it.", "The gradients are those of the magnetic state, whose order, uneven filling of the orbitals or slight distortion can give a site a gradient or an asymmetry that the structure's symmetry forbids. Where it makes a site's atoms differ, the largest is given. An NQR line leaves out the hyperfine field of that order, which would split it.", "The remaining notes are on the crystal's structure and ground state.", "r²SCAN puts the magnetic metals Cr, Fe and Co too low in energy beside many of their compounds, so one that has been made can seem unstable, most of all where that element is among its competing phases.", "r²SCAN can give a metal moments that are too large, or that the real one lacks, and can choose the wrong order."], "caution": "Some of these results are doubtful; see the notes after them.", "structure": {"cell": {"a": 2.776, "b": 3.765, "c": 5.547}, "sites": [["Cr", "1a", 0, 0, 0], ["Mn", "1c", 0, 0, 0.5], ["Pt", "2t", 0.5, 0.5, 0.2506]], "relaxed_in": "r²SCAN", "starting_structure": "a calculated one from the Alexandria database"}, "values": {"sites": {"Cr": {"Vzz_1e21_V_per_m2": 1.36, "asymmetry": 0.14, "isotope": "53Cr", "quadrupole_coupling_size_MHz": 4.95, "highest_NQR_line_MHz": 2.48}, "Mn": {"Vzz_1e21_V_per_m2": -1.68, "asymmetry": 0.08, "isotope": "55Mn", "quadrupole_coupling_size_MHz": 13.4, "highest_NQR_line_MHz": 4.01}, "Pt": {"Vzz_1e21_V_per_m2": 7.37, "asymmetry": 0.07, "Vzz_axis": "along b"}}}, "ground_state": {"method": "r²SCAN", "program": "dft", "energy_above_hull_meV_per_atom": 30, "magnetic_order": "antiferromagnetic"}, "notes_on_the_results": {"notes": ["By Löwdin's projections in the DFT code, Pt's d orbitals hold 9.03 electrons, and dxy + dx²−y² − (dxz + dyz)/2 − dz² is −0.07, with z along the axis of Vzz. These counts move charge from anions to cations, so they compare only between sites with like neighbours, and to about 0.03 electron. A positive imbalance makes Vzz more positive, but uneven p orbitals, which aren't counted, often outweigh it.", "The gradient at Pt is what is left of large parts that cancel.", "At Cr and Mn, a coarser mesh of k-points may change the gradient by up to a quarter, or by 0.04 × 10²¹ V/m² where it is small.", "The remaining notes are on the crystal's structure and ground state.", "The crystal lies 30 meV per atom above another structure of this formula, one from our own calculations in space group P4/mmm."]}, "run_times": {"this_property": ["r²SCAN single point with electric field gradients (8 atoms, 3,388 k-points, spin-polarised): 2.6 min on 16 vCPUs (Intel Xeon).", "r²SCAN single point with electric field gradients on a coarser k-mesh as a check (8 atoms, 1,536 k-points, spin-polarised): 30 s on 16 vCPUs (Intel Xeon).", "r²SCAN single point (8 atoms, 784 k-points, spin-polarised): 67 s on 16 vCPUs (Intel Xeon).", "Together these used 67 vCPU-minutes."]}}